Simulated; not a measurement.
{"material": "amorphous TiO₂", "defect": "S in place of Ti", "method": "These results are calculated by density functional theory, in the hybrid HSE06 unless a key names another functional. The film is modelled by 6 periodic cells, with no surface, which were chosen from 8 for a low energy and a wide gap. First the learned potential PET-MAD-S 1.6 quenched them from the melt at about 50 K/ps, with springs to keep hot anions from pairing. r²SCAN then aged each by keeping whichever of over 100 local disturbances lowered it, and r²SCAN+rVV10 relaxed it to zero stress. Plain r²SCAN then relaxed its atoms once more. Each site is a random Ti atom of a cell. The film only relaxes about the defect, and isn't melted or annealed with it, so an impurity that was there during growth may be bonded otherwise. Our plane-wave PAW DFT code relaxed each charge at fixed volume and spin, first in r²SCAN (500 eV) from distorted starts and from the neighbouring charges' structures, and then in HSE06 (450 eV) from the best of those, at Γ. Spin–orbit coupling and zero-point motion are left out. Charged cells have Kumagai and Oba's correction, and vertical levels that of Gake et al., both in our own code, with the film's dielectric constants from perturbation theory in r²SCAN, at Γ in one to three of its cells.", "known_error": "In our tests, mostly on vacancies, H and main-group guests in oxides and nitrides, a site's thermodynamic level in HSE06 moved by 0.05 eV in VASP at the same structures (root mean square), by 0.2 in a cell four times as large, and by 0.2 with 60% more starts, which moved a mean of six sites by 0.1. Most hardly moved, and a few by 1 eV or more. Those starts moved HSE06's vertical levels by 0.4 eV, and formation energies in both HSE06 and r²SCAN by 0.2, apart from two sites in Si₃N₄. Where we compared them, HSE06's gaps of such cells lay from about 1.5 eV under measured ones (SiO₂ and AlN) to about 1 over (Nb₂O₅), so whether a level near an edge is in a real film's gap isn't settled.", "check_against_measurements": "In HSE06, eleven vertical levels in amorphous oxides were 0.9 eV from measured absorption, photoemission and detrapping energies (root mean square), which misses our bar of 0.6, though an absorption also has the attraction that these leave out. The error in a change was 1.2 eV, against 2.1 for predicting none. HSE06's thermodynamic levels in two silicate glasses failed against redox potentials in melts: under 80% of pairs were in order, and changes were worse than predicting none. A melt compensates each charge and these cells don't, and the errors follow the defect's charge, by about 1 eV for each unit.", "definitions": "A level is the Fermi level at which two relaxed charges are equal in energy, whatever barrier lies between them. A vertical level keeps the atoms of its first charge, and has no attraction between electron and hole. Each method's edges are its own highest filled and lowest empty levels of the same cell with nothing added. They can be tail states, and they and the film's own traps can lie on the miscoordinated atoms that a fast quench leaves. U is the level at which a charge gains an electron less that at which it loses one. It is given only at sites where every carrier is on or beside the defect, and the spin on the S changes in both steps with no bond between anions made or broken, so its mean needn't be the difference of the mean levels. A carrier counts as spread if under about half of it lies in a sphere of 15 atoms' volume. So small a cell can't hold a shallow, hydrogen-like state. A state with no unpaired electron is spin-restricted. Each method has its own state of each charge, which is the lowest that it found, except that one with a spread carrier has to be 0.7 eV lower to count, and one with a carrier trapped elsewhere 0.5 eV. Charges that weren't tried can be lower, as the film itself can trap further carriers. A bond is any contact within 0.45 Å of the covalent radii's sum that no third atom bridges at over 80°. Formation energies have the Fermi level at the method's own valence edge, and exchange atoms with orthorhombic S₈ and ω-Ti. They leave out what the glass itself gained, where undoing the defect shows a gain. If the S held all the change, its formal valence would be the charge plus 4. An atom's spin or share is that in its Voronoi cell.", "charges_tried": ["+2", "+1", "0", "−1"], "site": "5 of 6", "place_angstrom": [7.19, 5.58, 5.88], "bonds_of_the_Ti_that_was_there_in_r2scan": "O at 1.84, O at 1.92, O at 1.94, O at 1.96, O at 2.01, O at 2.19 Å", "the_host_cells_atoms_by_number_of_bonds_in_r2scan": {"O": {"2": 16, "3": 49, "4": 7}, "Ti": {"5": 12, "6": 21, "7": 3}}, "structure_before_relaxing_made_from_the_r2scan_host": {"lattice_angstrom": [[10.598, 0.088, -0.123], [0.089, 10.547, -0.091], [-0.128, -0.089, 11.126]], "positions_angstrom": {"O1": [3.13, 9.48, 5.54], "O2": [3.75, 8.34, 9.42], "O3": [0.63, 1.91, 8.08], "O4": [7.34, 2.26, 3.4], "O5": [7.53, 2.37, 9.15], "O6": [6.27, 10.16, 5.37], "O7": [8.81, 9.53, 0.02], "O8": [8.12, 7.13, 4.63], "O9": [8.92, 0.26, 5.01], "O10": [9.63, 1.46, 10.42], "O11": [5.44, 4.07, 9.72], "O12": [1.95, 5.38, 2.14], "O13": [6.67, 7.08, 6.96], "O14": [5.39, 8.2, 3.67], "O15": [3.64, 4.04, 0.66], "O16": [0.79, 0.66, 3.8], "O17": [9.02, 5.43, 6.49], "O18": [6.1, 1.52, 6.97], "O19": [10.34, 7.64, 5.94], "O20": [7.91, 5.31, 10.35], "O21": [2.17, 3.1, 3.22], "O22": [5.11, 6.12, 11.08], "O23": [2.23, 6.89, 5.01], "O24": [5.13, 3.42, 3.04], "O25": [3.52, 4.98, 4.67], "O26": [7.21, 5.79, 2.03], "O27": [8.35, 9.03, 6.47], "O28": [0.64, 10.0, 6.58], "O29": [6.01, 10.56, 2.42], "O30": [3.5, 0.93, 7.66], "O31": [9.66, 4.08, 8.82], "O32": [0.9, 4.98, 6.38], "O33": [2.56, 6.31, 10.87], "O34": [4.18, 6.16, 2.51], "O35": [1.37, 2.35, 0.89], "O36": [4.38, 1.67, 1.07], "O37": [5.25, 1.43, 9.38], "O38": [9.12, 7.21, 8.45], "O39": [0.69, 5.95, 9.11], "O40": [3.6, 5.98, 8.48], "O41": [7.16, 1.04, 0.64], "O42": [3.0, 0.09, 2.86], "O43": [9.89, 7.13, 0.0], "O44": [0.43, 8.78, 4.14], "O45": [6.05, 5.76, 4.3], "O46": [0.76, 10.27, 1.14], "O47": [2.78, 3.23, 9.5], "O48": [1.81, 7.35, 7.38], "O49": [5.58, 9.85, 10.35], "O50": [8.08, 4.43, 4.51], "O51": [7.53, 10.13, 8.44], "O52": [6.28, 7.63, 9.26], "O53": [3.29, 3.84, 7.0], "O54": [4.33, 6.8, 6.23], "O55": [10.52, 4.6, 0.42], "O56": [8.95, 1.49, 7.19], "O57": [2.75, 0.55, 10.2], "O58": [6.61, 8.27, 1.22], "O59": [4.0, 8.55, 0.94], "O60": [9.91, 2.73, 2.27], "O61": [2.97, 8.24, 3.13], "O62": [1.12, 8.0, 1.58], "O63": [0.93, 8.61, 9.83], "O64": [8.27, 8.79, 3.0], "O65": [1.73, 1.91, 5.9], "O66": [6.5, 4.29, 7.0], "O67": [9.08, 0.44, 2.24], "O68": [4.9, 9.3, 7.54], "O69": [9.97, 2.68, 5.0], "O70": [6.81, 3.5, 1.24], "O71": [4.1, 1.34, 4.84], "O72": [-0.13, 4.94, 3.57], "Ti73": [7.53, 0.26, 6.55], "Ti74": [-0.62, 4.42, 5.19], "Ti75": [2.81, 5.58, 6.51], "Ti76": [0.62, 4.04, 2.14], "Ti77": [2.39, 1.54, 4.17], "Ti78": [2.83, 2.16, 11.14], "Ti79": [10.36, 1.41, 0.96], "Ti80": [6.63, 4.93, 0.08], "Ti81": [4.56, 0.14, 6.1], "Ti82": [7.0, 7.32, 3.13], "Ti83": [5.91, 1.85, 1.92], "Ti84": [4.88, 7.5, 7.9], "Ti85": [9.0, 1.65, 3.63], "Ti86": [9.2, 8.66, 4.8], "Ti87": [9.77, 5.48, 10.18], "Ti88": [9.52, 2.36, 8.8], "Ti89": [4.16, 10.36, 9.14], "Ti90": [2.43, 2.4, 7.66], "Ti91": [1.58, 8.54, 5.8], "Ti92": [3.72, 4.79, 10.17], "Ti93": [6.8, 0.66, 9.95], "Ti94": [6.84, 4.29, 3.14], "Ti95": [7.78, 9.87, 1.47], "Ti96": [1.46, 9.57, 2.8], "Ti97": [2.67, 6.98, 1.54], "Ti98": [10.57, 8.75, 0.02], "Ti99": [10.46, 6.39, 7.28], "Ti100": [4.5, 9.42, 2.48], "Ti101": [0.01, 1.09, 6.36], "Ti102": [2.07, 7.3, 9.3], "Ti103": [7.72, 8.19, 8.07], "Ti104": [3.97, 6.92, 4.31], "Ti105": [6.11, 2.94, 8.19], "Ti106": [3.55, 4.41, 2.94], "Ti107": [5.35, 7.99, 10.91], "S108": [7.19, 5.58, 5.88]}}, "gap_in_hse06_ev": 4.22, "gap_in_r2scan_ev": 2.98, "levels": [{"charges": "+2/+1", "above_valence_edge_in_hse06_ev": 3.26, "below_conduction_edge_in_hse06_ev": 0.95, "above_valence_edge_in_r2scan_ev": 2.8, "notes_on_hse06": ["Here a carrier lies mainly on the film's atoms beyond the defect's first neighbours at charge +1, in a trap that the film has anyway or that the defect made."]}, {"charges": "+1/0", "above_valence_edge_in_hse06_ev": 2.88, "below_conduction_edge_in_hse06_ev": 1.33, "above_valence_edge_in_r2scan_ev": 1.57, "notes_on_hse06": ["Here a carrier lies mainly on the film's atoms beyond the defect's first neighbours at charge +1, in a trap that the film has anyway or that the defect made."]}, {"charges": "0/−1", "above_valence_edge_in_hse06_ev": 3.84, "below_conduction_edge_in_hse06_ev": 0.38, "above_valence_edge_in_r2scan_ev": 2.93}, {"charges": "+2/0", "above_valence_edge_in_hse06_ev": 3.07, "below_conduction_edge_in_hse06_ev": 1.14, "above_valence_edge_in_r2scan_ev": 2.18}], "vertical_levels": [{"from_charge": "0", "to_charge": "+1", "above_valence_edge_in_hse06_ev": 0.04, "below_conduction_edge_in_hse06_ev": 4.17}, {"from_charge": "−1", "to_charge": "0", "above_valence_edge_in_hse06_ev": 1.35, "below_conduction_edge_in_hse06_ev": 2.87}], "states_in_hse06": [{"charge": "+2", "unpaired_electrons": 0, "lowest_of_the_charges_tried_at_fermi_levels": "below 3.07 eV", "formation_energy_in_r2scan_ev": 3.29, "correction_included_in_hse06_ev": -0.03, "bonds_of_the_added_S": "O at 1.46, O at 1.46, O at 1.46, O at 1.48 Å", "unpaired_electrons_tried_in_either_method": [0], "starts": {"HSE06": 2, "r²SCAN": 9}, "largest_force_ev_per_angstrom": 0.014, "relaxed_positions_of_atoms_that_moved_over_0.15_angstrom": {"O1": [3.24, 9.6, 5.48], "O2": [3.77, 8.39, 9.64], "O4": [7.06, 2.2, 3.46], "O7": [8.93, 9.76, 0.05], "O8": [8.47, 7.01, 4.13], "O11": [5.4, 3.99, 9.85], "O13": [7.14, 6.62, 6.58], "O14": [5.52, 8.07, 3.63], "O16": [0.91, 0.53, 4.0], "O17": [8.5, 4.69, 6.11], "O19": [10.49, 6.13, 5.92], "O20": [7.92, 5.17, 10.49], "O23": [2.22, 7.06, 5.23], "O24": [4.96, 3.38, 3.0], "O26": [6.86, 5.77, 2.19], "O27": [8.49, 8.84, 6.31], "O31": [9.65, 4.21, 8.56], "O32": [1.79, 4.35, 7.09], "O34": [4.13, 6.15, 2.72], "O38": [8.87, 7.11, 8.72], "O39": [0.66, 6.12, 8.93], "O43": [9.77, 7.21, 0.15], "O44": [0.36, 8.67, 4.27], "O45": [6.35, 4.96, 5.06], "O46": [0.69, 10.3, 1.31], "O48": [2.39, 8.07, 7.64], "O49": [5.71, 9.78, 10.26], "O50": [8.46, 4.11, 3.69], "O51": [7.58, 9.97, 8.34], "O52": [6.09, 7.52, 8.9], "O53": [4.16, 3.47, 7.26], "O54": [4.52, 6.74, 6.3], "O55": [10.66, 4.74, 0.13], "O58": [6.83, 8.26, 1.07], "O59": [4.19, 8.47, 1.04], "O60": [9.95, 2.84, 2.13], "O64": [8.24, 9.02, 2.96], "O66": [6.54, 4.48, 7.42], "O67": [8.98, 0.72, 2.26], "O68": [4.8, 9.42, 7.57], "O72": [-0.07, 5.22, 3.17], "Ti73": [7.63, 0.12, 6.52], "Ti74": [-1.08, 5.46, 4.54], "Ti75": [3.49, 5.04, 6.74], "Ti76": [0.64, 4.12, 1.84], "Ti81": [4.65, 0.28, 6.15], "Ti82": [7.05, 7.48, 2.81], "Ti84": [4.49, 7.67, 7.91], "Ti85": [8.92, 2.14, 3.6], "Ti86": [9.22, 8.95, 4.57], "Ti87": [9.6, 5.76, 10.14], "Ti91": [1.8, 8.75, 6.0], "Ti93": [6.92, 0.58, 9.87], "Ti94": [6.75, 4.13, 3.17], "Ti95": [7.82, 10.08, 1.44], "Ti98": [10.58, 8.8, 0.16], "Ti99": [10.77, 5.2, 7.4], "Ti103": [7.71, 8.01, 7.92], "Ti104": [3.8, 6.94, 4.5], "Ti105": [5.88, 2.76, 8.24], "S108": [7.14, 5.18, 6.29]}}, {"charge": "+1", "unpaired_electrons": 1, "carriers": "some trapped elsewhere in the film", "formation_energy_in_r2scan_ev": 6.09, "correction_included_in_hse06_ev": -0.02, "bonds_of_the_added_S": "O at 1.45, O at 1.46, O at 1.47, O at 1.49 Å", "atoms_with_most_spin": [{"atom": "Ti105", "spin": 0.87, "from_the_added_atom_angstrom": 3.4, "bonds": "O at 1.96, O at 2.02, O at 2.03, O at 2.06, O at 2.07, O at 2.10 Å"}], "other_minima": [{"uncorrected_energy_over_this_in_hse06_ev": 1.43, "unpaired_electrons": 1, "carriers": "on or beside the defect"}], "unpaired_electrons_tried_in_either_method": [1], "starts": {"HSE06": 3, "r²SCAN": 25}, "largest_force_ev_per_angstrom": 0.016, "relaxed_positions_of_atoms_that_moved_over_0.15_angstrom": {"O1": [3.22, 9.59, 5.46], "O2": [3.76, 8.37, 9.63], "O4": [7.07, 2.2, 3.44], "O6": [6.29, 9.99, 5.48], "O7": [8.97, 9.74, 0.04], "O8": [8.49, 7.02, 4.09], "O10": [9.74, 1.56, 10.35], "O13": [7.11, 6.74, 6.48], "O14": [5.53, 8.06, 3.6], "O16": [0.91, 0.54, 3.95], "O17": [8.38, 4.73, 6.1], "O19": [10.45, 6.09, 5.93], "O20": [7.91, 5.19, 10.46], "O23": [2.2, 7.05, 5.21], "O24": [4.98, 3.38, 2.99], "O26": [6.89, 5.77, 2.11], "O27": [8.54, 8.85, 6.29], "O31": [9.63, 4.21, 8.55], "O32": [1.77, 4.36, 7.08], "O34": [4.13, 6.15, 2.71], "O38": [8.86, 7.1, 8.68], "O39": [0.65, 6.11, 8.95], "O43": [9.78, 7.21, 0.13], "O44": [0.37, 8.69, 4.26], "O45": [6.33, 5.13, 4.9], "O46": [0.72, 10.29, 1.29], "O48": [2.37, 8.05, 7.62], "O49": [5.7, 9.74, 10.26], "O50": [8.46, 4.1, 3.68], "O51": [7.56, 9.96, 8.31], "O52": [6.09, 7.51, 8.87], "O53": [4.09, 3.44, 7.18], "O54": [4.49, 6.75, 6.28], "O55": [10.63, 4.73, 0.14], "O58": [6.85, 8.26, 1.05], "O59": [4.19, 8.46, 1.03], "O60": [9.97, 2.83, 2.15], "O64": [8.23, 9.03, 2.95], "O66": [6.31, 4.64, 7.26], "O67": [9.0, 0.71, 2.24], "O68": [4.79, 9.42, 7.56], "O72": [-0.06, 5.21, 3.18], "Ti74": [-1.1, 5.45, 4.54], "Ti75": [3.48, 5.03, 6.72], "Ti76": [0.63, 4.12, 1.84], "Ti81": [4.71, 0.28, 6.15], "Ti82": [7.07, 7.48, 2.79], "Ti84": [4.49, 7.67, 7.9], "Ti85": [8.93, 2.12, 3.61], "Ti86": [9.21, 8.99, 4.56], "Ti87": [9.6, 5.77, 10.13], "Ti91": [1.79, 8.75, 5.98], "Ti93": [6.88, 0.61, 9.82], "Ti94": [6.77, 4.14, 3.12], "Ti95": [7.83, 10.08, 1.41], "Ti99": [10.76, 5.19, 7.41], "Ti103": [7.72, 8.03, 7.88], "Ti104": [3.78, 6.93, 4.49], "Ti105": [5.83, 2.86, 8.21], "S108": [7.04, 5.3, 6.19]}}, {"charge": "0", "unpaired_electrons": 0, "carriers": "on or beside the defect", "lowest_of_the_charges_tried_at_fermi_levels": "above 3.07 eV and below 3.84 eV", "formation_energy_in_r2scan_ev": 7.66, "bonds_of_the_added_S": "O at 1.50, O at 1.51, O at 1.56 Å", "other_minima": [{"uncorrected_energy_over_this_in_hse06_ev": 1.3, "unpaired_electrons": 0, "carriers": "some trapped elsewhere in the film"}], "unpaired_electrons_tried_in_either_method": [0, 2], "starts": {"HSE06": 3, "r²SCAN": 40}, "largest_force_ev_per_angstrom": 0.013, "relaxed_positions_of_atoms_that_moved_over_0.15_angstrom": {"O1": [3.18, 9.72, 5.5], "O2": [3.73, 8.39, 9.62], "O4": [7.01, 2.26, 3.41], "O5": [7.54, 2.19, 9.16], "O6": [6.26, 10.08, 5.53], "O7": [8.84, 9.67, 0.13], "O8": [8.61, 6.98, 4.13], "O11": [5.36, 3.97, 9.83], "O13": [7.3, 6.44, 6.74], "O15": [3.5, 4.05, 0.63], "O16": [0.89, 0.51, 4.02], "O17": [8.89, 4.69, 6.35], "O19": [10.65, 6.25, 5.94], "O20": [7.98, 5.1, 10.32], "O23": [2.45, 7.06, 5.22], "O24": [5.0, 3.48, 2.89], "O25": [3.64, 4.95, 4.77], "O26": [7.19, 5.81, 1.79], "O27": [8.46, 8.78, 6.31], "O28": [0.53, 9.92, 6.48], "O31": [9.81, 4.09, 8.69], "O32": [1.8, 4.32, 7.07], "O38": [8.92, 7.15, 8.8], "O39": [0.65, 6.08, 8.93], "O43": [9.77, 7.14, 0.18], "O44": [0.38, 8.63, 4.26], "O45": [6.22, 5.85, 3.99], "O46": [0.64, 10.27, 1.32], "O48": [2.35, 8.06, 7.62], "O49": [5.68, 9.75, 10.28], "O50": [8.36, 4.17, 3.85], "O51": [7.59, 9.93, 8.35], "O52": [6.08, 7.52, 8.9], "O53": [4.32, 3.61, 7.24], "O54": [4.64, 6.69, 6.34], "O55": [10.67, 4.7, 0.22], "O60": [9.85, 2.83, 2.12], "O63": [0.81, 8.62, 9.96], "O64": [8.07, 8.97, 3.09], "O66": [6.99, 4.29, 7.77], "O67": [8.94, 0.66, 2.34], "O68": [4.75, 9.43, 7.57], "O69": [9.93, 2.52, 4.98], "O72": [0.02, 4.99, 3.35], "Ti73": [7.63, 0.09, 6.56], "Ti74": [-1.02, 5.41, 4.65], "Ti75": [3.52, 5.08, 6.71], "Ti76": [0.68, 4.01, 1.9], "Ti79": [10.21, 1.36, 0.99], "Ti81": [4.64, 0.32, 6.16], "Ti82": [6.99, 7.22, 2.99], "Ti84": [4.5, 7.66, 7.93], "Ti85": [8.84, 2.14, 3.61], "Ti86": [9.21, 8.91, 4.59], "Ti87": [9.68, 5.68, 10.15], "Ti91": [1.82, 8.7, 5.95], "Ti93": [6.95, 0.52, 9.92], "Ti94": [6.76, 4.35, 3.02], "Ti95": [7.7, 10.0, 1.56], "Ti98": [10.5, 8.76, 0.18], "Ti99": [10.74, 5.19, 7.35], "Ti102": [1.97, 7.43, 9.32], "Ti103": [7.74, 7.94, 7.94], "Ti105": [5.9, 2.76, 8.27], "S108": [7.36, 4.96, 6.47]}}, {"charge": "−1", "unpaired_electrons": 1, "carriers": "on or beside the defect", "lowest_of_the_charges_tried_at_fermi_levels": "above 3.84 eV", "formation_energy_in_r2scan_ev": 10.59, "correction_included_in_hse06_ev": 0.1, "bonds_of_the_added_S": "O at 1.49, O at 1.51 Å", "atoms_with_most_spin": [{"atom": "S108", "spin": 0.53}, {"atom": "O13", "spin": 0.15, "from_the_added_atom_angstrom": 1.5, "bonds": "S at 1.49, Ti at 2.03 Å"}, {"atom": "O66", "spin": 0.14, "from_the_added_atom_angstrom": 1.5, "bonds": "S at 1.51, Ti at 1.97 Å"}], "unpaired_electrons_tried_in_either_method": [1], "starts": {"HSE06": 1, "r²SCAN": 41}, "largest_force_ev_per_angstrom": 0.042, "relaxed_positions_of_atoms_that_moved_over_0.15_angstrom": {"O1": [3.17, 9.63, 5.53], "O2": [3.73, 8.4, 9.64], "O4": [6.93, 2.26, 3.42], "O5": [7.53, 2.14, 9.15], "O6": [6.23, 10.0, 5.54], "O7": [8.81, 9.72, 0.09], "O8": [8.56, 6.95, 4.18], "O9": [8.75, 0.06, 5.03], "O11": [5.37, 3.96, 9.83], "O13": [7.38, 6.36, 6.73], "O15": [3.49, 4.06, 0.63], "O16": [0.94, 0.45, 4.05], "O17": [9.63, 4.35, 6.2], "O19": [10.59, 6.56, 6.02], "O20": [7.98, 5.11, 10.31], "O23": [2.45, 7.01, 5.19], "O24": [4.98, 3.49, 2.86], "O25": [3.71, 4.94, 4.77], "O26": [7.2, 5.8, 1.8], "O27": [8.43, 8.7, 6.35], "O28": [0.54, 9.9, 6.5], "O31": [9.8, 4.13, 8.75], "O32": [1.88, 4.38, 7.02], "O37": [5.34, 1.28, 9.46], "O38": [8.92, 7.16, 8.83], "O39": [0.66, 6.07, 9.02], "O43": [9.75, 7.17, 0.19], "O44": [0.39, 8.59, 4.25], "O45": [6.19, 5.85, 4.0], "O46": [0.61, 10.28, 1.33], "O48": [2.34, 8.01, 7.62], "O49": [5.69, 9.73, 10.29], "O50": [8.32, 4.17, 3.87], "O51": [7.6, 9.88, 8.38], "O52": [6.06, 7.49, 8.89], "O53": [4.33, 3.56, 7.26], "O54": [4.64, 6.78, 6.32], "O55": [10.67, 4.76, 0.3], "O56": [9.01, 1.34, 7.2], "O60": [9.78, 2.88, 2.03], "O63": [0.81, 8.65, 9.97], "O64": [8.14, 8.92, 3.04], "O66": [7.04, 4.12, 7.65], "O67": [8.92, 0.68, 2.32], "O68": [4.74, 9.45, 7.61], "O69": [9.89, 2.27, 4.83], "O72": [0.07, 4.88, 3.52], "Ti73": [7.64, 0.01, 6.53], "Ti74": [-0.99, 5.34, 4.81], "Ti75": [3.59, 5.07, 6.7], "Ti76": [0.66, 4.02, 1.97], "Ti79": [10.2, 1.38, 0.95], "Ti81": [4.63, 0.26, 6.18], "Ti82": [7.01, 7.21, 2.99], "Ti84": [4.46, 7.67, 7.94], "Ti85": [8.78, 2.2, 3.5], "Ti86": [9.22, 8.77, 4.62], "Ti87": [9.72, 5.67, 10.14], "Ti91": [1.79, 8.63, 5.95], "Ti93": [7.0, 0.48, 9.94], "Ti94": [6.74, 4.36, 3.02], "Ti95": [7.7, 9.98, 1.56], "Ti98": [10.48, 8.77, 0.16], "Ti99": [10.77, 5.26, 7.22], "Ti102": [1.92, 7.4, 9.34], "Ti103": [7.73, 7.92, 7.98], "Ti105": [5.87, 2.67, 8.27], "S108": [6.79, 5.01, 6.46]}}]}